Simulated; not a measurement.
{"formula": "Zr3AsTe3", "space_group": "P2_1/m", "property": "plasma frequency and Fermi velocity", "method": {"name": "r²SCAN+rVV10", "program": "The DFT code and BoltzTraP2 26.3.1", "known_error": "In our tests on 28 metals, its plasma frequencies missed the measured ones by 13% in the median and were mostly too high, most of all in the magnets Fe and FeSn, at 1.7 and 2.6 times the measured."}, "notes": ["BoltzTraP2 interpolated the bands from 416 irreducible k-points. The sums over the Fermi surface are at 300 K, without spin–orbit coupling. The plasma frequency is Drude's, unscreened. All electrons are taken to have one mean free path λ, which isn't calculated. Correlations that make electrons heavier are left out."], "structure": {"cell": {"a": 8.11, "b": 3.983, "c": 11.24, "beta": 90.54}, "sites": [["Zr", "2e", 0.0998, 0.25, 0.1175], ["Zr", "2e", 0.1156, 0.25, 0.6423], ["Zr", "2e", 0.6694, 0.25, 0.1248], ["As", "2e", 0.1174, 0.25, 0.8787], ["Te", "2e", 0.1488, 0.25, 0.3774], ["Te", "2e", 0.6171, 0.25, 0.8665], ["Te", "2e", 0.6262, 0.25, 0.377]], "relaxed_in": "r²SCAN+rVV10", "starting_structure": "a calculated one from the Alexandria database"}, "values": {"plasma_frequency_eV": 2.71, "rms_fermi_velocity_1e5_m_per_s": 3.97, "resistivity_times_mean_free_path_1e-16_ohm_m2": 28.8, "lowest_plasma_frequency_eV": 1.26, "highest_plasma_frequency_eV": 3.48, "resistivity_times_mean_free_path_along_best_axis_1e-16_ohm_m2": 19.4, "resistivity_times_mean_free_path_along_worst_axis_1e-16_ohm_m2": 103}, "ground_state": {"method": "r²SCAN+rVV10", "program": "dft", "energy_above_hull_meV_per_atom": 16, "magnetic_order": "none"}, "notes_on_the_results": {"notes": ["The plasma frequency is 3.48 eV along b, 2.88 along c and 1.26 along a, with a root mean square of 2.71. On their own k-mesh, these sums have 0.46 states per eV and atom at the Fermi level.", "The resistivity times λ is 19.4 × 10⁻¹⁶ Ω m² along b, 23.2 along c and 103 along a, with a harmonic mean of 28.8."]}, "run_times": {"this_property": ["r²SCAN+rVV10 single point with band energies, 5 runs (14 atoms, 120 k-points): from 17 s (bands at 59 k-points) to 43 s (bands at 416 k-points) on 16 vCPUs (AMD EPYC), summing to 2.5 min.", "BoltzTraP2, band interpolation and Boltzmann transport, 3 runs (14 atoms, 6 bands): from 3 s (59 irreducible k-points) to 4 s (416 irreducible k-points) on 4 vCPUs (AMD EPYC), summing to 11 s.", "Together these used 40 vCPU-minutes."]}}